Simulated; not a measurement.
{"formula": "ZrTi2Ni3PdAs4", "space_group": "Pm", "property": "band gap", "method": {"name": "HSE06, without phonons or spin–orbit coupling", "program": "dft", "known_error": "In our tests HSE06 closed several narrow gaps, of up to 0.3 eV, and an optical one of 0.75 eV. A zero can also be false where the real crystal has a lower symmetry."}, "values": {"band_gap_eV": 0.0}, "structure": {"cell": {"a": 6.236, "b": 3.752, "c": 7.316, "beta": 90.83}, "sites": [["Zr", "1a", 0, 0, 0], ["Ti", "1b", 0.0693, 0.5, 0.3695], ["Ti", "1b", 0.565, 0.5, 0.4952], ["Ni", "1a", 0.3994, 0, 0.2409], ["Ni", "1a", 0.8887, 0, 0.6241], ["Ni", "1b", 0.6847, 0.5, 0.1252], ["Pd", "1b", 0.167, 0.5, 0.7443], ["As", "1a", 0.289, 0, 0.5474], ["As", "1a", 0.776, 0, 0.3159], ["As", "1b", 0.3091, 0.5, 0.0712], ["As", "1b", 0.7502, 0.5, 0.8014]], "relaxed_in": "r²SCAN", "starting_structure": "a calculated one from the Open Quantum Materials Database"}, "ground_state": {"method": "r²SCAN", "program": "dft", "energy_above_hull_meV_per_atom": 26, "band_gap_eV": 0.0, "magnetic_order": "none"}, "notes_on_the_results": {"notes": ["The valence and conduction bands overlap, by at least 0.41 eV."]}, "run_times": {"this_property": ["HSE06 single point with band energies (11 atoms, 105 k-points, bands at 16 k-points): 64 s on 16 vCPUs (AMD EPYC)."]}}